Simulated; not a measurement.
{"formula": "MgFeTeO6", "space_group": "P312", "property": "magnetocrystalline anisotropy and orbital moments", "method": {"name": "r²SCAN with spin–orbit coupling, in the projected form, by second variation", "program": "dft", "known_error": "Our tests hardly cover such a crystal, and so don't give its error. r²SCAN has no unique form for spins that can tilt. On 60 random magnets with small cells, in the DFT code but with older PAW data and coarser k-meshes, the spin–orbit part in its multicollinear form, which we trust less, differed from the projected form's by a median of 21%, and had the other sign for 6. In the projected form, second variation came within 10% of self-consistent runs for 56 of the 58 of those that had both."}, "notes": ["These values belong to the calculated collinear order, which may well not be the real one, and another order would have others.", "None of the insulators with first-row d³ or high-spin d⁵ ions that we set against measurement had a measured anisotropy over 0.3 meV per magnetic atom. Where the calculated one was larger, PBE and r²SCAN have differed by as much as a factor of two or three.", "The anisotropy is for 0 K, and includes the dipolar energy. We haven't tested the orbital moments against measurements.", "The remaining notes are on the crystal's structure and ground state.", "In our tests on oxides, the gap in r²SCAN with a U missed measured ones by 0.5 eV on average, and was about as often too wide as too narrow.", "r²SCAN+U can choose the wrong magnetic order, or give one to a crystal that really has none."], "caution": "Some of these results are doubtful; see the notes after them.", "values": {"anisotropy_constant_MJ_per_m3": 1.83, "anisotropy_energy_meV_per_magnetic_atom": 1.1, "easy_axis": "[1 0 0.84]", "hard_axis": "[120]", "direction_is_clear_of_the_known_error": null, "orbital_moments_μB": {"spins along [1 0 0.84]": {"Fe": 0.001}, "spins along [−0.69 0 1]": {"Fe": 0.016}}}, "structure": {"cell": {"a": 5.022, "c": 4.543}, "sites": [["Mg", "1a", 0, 0, 0], ["Fe", "1d", "1/3", "2/3", 0.5], ["Te", "1f", "2/3", "1/3", 0.5], ["O", "6l", -0.0023, 0.3539, 0.7313]], "relaxed_in": "r²SCAN+U (U = 2.5 eV on Fe)", "starting_structure": "a guess, made by putting other elements into a structure that a learned potential had relaxed, and scaling its cell"}, "ground_state": {"method": "r²SCAN+U", "program": "dft", "energy_above_hull_meV_per_atom": 101, "magnetic_order": "antiferromagnetic"}, "notes_on_the_results": {"notes": ["In the calculated order, spins are opposed in all of the Fe–Fe pairs at 4.54 Å and in 2/3 at 5.02 Å. The real crystal's pattern can be another.", "These values may be far off, even in sign, since it is an insulator whose Fe has 4 of one spin's d orbitals, and none of the other's, over 80% full.", "Spin–orbit coupling is added to the collinear state by second variation. In r²SCAN the spin moments within atomic spheres are Fe ±3.14; O ±0.14 and ±0.04 μB. This calculation leaves out the U, so its moments and gap differ from the ground state's. Without spin–orbit coupling, and on a rough k-mesh, the gap is about 0.6 eV.", "The easiest direction comes out as [1 0 0.84]. Spins along [−0.69 0 1] cost 1.13 meV per magnetic atom more, and along [120], the hardest, 1.19. The barrier between the first two is K = 1.83 MJ/m³. The order has less symmetry than the crystal, and this is for the domain whose spins are reversed by the shortest step along [110] and kept by that along a.", "In meV per magnetic atom, the energy along [−0.69 0 1] less that along [1 0 0.84] is made of +1.11 from spin–orbit coupling in second variation and +0.02 from the dipolar fields between the atoms (without a sample's shape). Half the change in each element's spin–orbit energy is Mg +0.00, Fe +1.20, Te +0.00, O −0.08. That splits what two elements cause together equally between them, and would add up to the first part if second order were exact.", "Orbital moments are means over a site's atoms, projected on orthogonalised (Löwdin) atomic orbitals, in second variation, and positive where parallel to the atom's spin.", "The dipolar part is summed over the spin density of the run without spin–orbit coupling. It leaves out each atom's field on itself, taking an atom to be all the points that lie nearest to it.", "In its projected form, r²SCAN sees the spin density only along the direction that is being tested, so a tilt of the spins away from that direction has no exchange field.", "The finest k-mesh has 720 points, with a smearing of 0.05 eV. The directions are compared by their free energies at that smearing. The PAW data and the cutoff, of 594 eV, are the defaults of the DFT code.", "The remaining notes are on the crystal's structure and ground state.", "In its magnetic order, a distortion strains the crystal by up to 2.6% and shifts atoms by up to 0.07 Å, which is averaged out in the structure that is given."]}, "run_times": {"this_property": ["r²SCAN single point (18 atoms, 90 k-points, spin-polarised): 29 s on 4 vCPUs (Intel Xeon).", "NumPy and SciPy, dipolar sum over the spin density: 9 s on 4 vCPUs (Intel Xeon).", "r²SCAN single point with force-theorem magnetic anisotropy, continued from the converged state (18 atoms, 90 k-points, 720-point k-mesh for the non-self-consistent bands, spin-polarised): 9.2 min on 4 vCPUs (Intel Xeon).", "Together these used 39 vCPU-minutes."]}}